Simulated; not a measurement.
{"formula": "RbNaAs2O6", "space_group": "C2/c", "property": "effective masses", "method": {"name": "r²SCAN without spin–orbit coupling or phonons, as the bare bands' conductivity masses, averaged over each edge's carriers at 300 K", "program": "The DFT code and BoltzTraP2 26.3.1", "known_error": "We have no test on bands as narrow as its holes', whose masses depend strongly on the functional, and whose real carriers often hop as small polarons, while in our tests the electrons' masses of 12 semiconductors were 8% off HSE06's."}, "notes": ["A carrier's mass is the harmonic mean over directions.", "The distance to the next band is the least at one k-point, among the states within 0.1 eV of the edge.", "A density-of-states mass gives the effective density of states at 300 K, and can lie under the conductivity mass where a band isn't parabolic.", "Coordinates of k are in the reciprocal axes of the conventional cell.", "The remaining notes are on the crystal's structure and ground state.", "The gap in r²SCAN is typically 20 to 30% too narrow, by our tests."], "values": {"electron_mass_mₑ": 0.56, "electron_masses_by_direction_mₑ": {"at 6° from c": 0.48, "along b": 0.6, "at 6° from the normal to the bc plane": 0.63}, "electron_density_of_states_mass_mₑ": 0.55, "effective_density_of_conduction_states_at_300_K_per_cm3": 1e+19, "conduction_bottom_at": "Γ", "distance_to_the_next_conduction_band_eV": 1.07, "hole_mass_mₑ": 16, "hole_masses_by_direction_mₑ": {"at 4° from the normal to the bc plane": 9.1, "at 4° from c": 18, "along b": 40}, "hole_density_of_states_mass_mₑ": 11, "effective_density_of_valence_states_at_300_K_per_cm3": 8.6e+20, "valence_top_at": "zone-boundary point k = (0, 1, 0)", "distance_to_the_next_valence_band_eV": 0.0}, "structure": {"cell": {"a": 11.158, "b": 11.969, "c": 4.887, "beta": 93.06}, "sites": [["Rb", "4e", 0, 0.1144, 0.25], ["Na", "4e", 0, 0.6729, 0.25], ["As", "8f", 0.2139, 0.4167, 0.2431], ["O", "8f", 0.1222, 0.3172, 0.1416], ["O", "8f", 0.1401, 0.0966, 0.7545], ["O", "8f", 0.1681, 0.4556, 0.5743]], "relaxed_in": "r²SCAN", "starting_structure": "a calculated one from the Alexandria database"}, "ground_state": {"method": "r²SCAN", "program": "dft", "energy_above_hull_meV_per_atom": 44, "magnetic_order": "none"}, "run_times": {"this_property": ["r²SCAN single point with band energies, 5 runs (20 atoms, 30 k-points): from 9 s (bands at 53 k-points) to 33 s (bands at 320 k-points) on 16 vCPUs, summing to 91 s.", "r²SCAN single point with band energies (20 atoms, 30 k-points, bands at 5 k-points): 17 s on 4 vCPUs (Intel Xeon).", "BoltzTraP2, band interpolation and Boltzmann transport (20 atoms, 6 bands, 417 irreducible k-points): 13 s on 4 vCPUs (AMD EPYC).", "Together these used 26 vCPU-minutes."]}}